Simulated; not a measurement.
{"formula": "TlNbV2O8", "space_group": "Pnma", "property": "effective masses", "method": {"name": "r²SCAN without spin–orbit coupling or phonons, as the bare bands' conductivity masses, averaged over each edge's carriers at 300 K", "program": "The DFT code and BoltzTraP2 26.3.1"}, "notes": ["A carrier's mass is the harmonic mean over directions.", "The distance to the next band is the least at one k-point, among the states within 0.1 eV of the edge.", "Coordinates of k are in the reciprocal axes of the conventional cell.", "The remaining notes are on the crystal's structure and ground state.", "In our tests on thirteen oxides of pentavalent V, the gap in r²SCAN was from 13% narrower than the measured one to 30% wider, and more often wider."], "caution": "Some of these results are doubtful; see the notes after them.", "structure": {"cell": {"a": 15.041, "b": 5.603, "c": 8.815}, "sites": [["Tl", "4c", 0.1185, 0.25, 0.069], ["Nb", "4c", 0.3763, 0.25, 0.1752], ["V", "4c", 0.2153, 0.25, 0.48], ["V", "4c", 0.476, 0.25, 0.793], ["O", "4c", 0.1316, 0.25, 0.3655], ["O", "4c", 0.3119, 0.25, 0.3677], ["O", "4c", 0.3946, 0.25, 0.6731], ["O", "4c", 0.4371, 0.25, 0.9765], ["O", "8d", 0.0427, -0.0001, 0.7455], ["O", "8d", 0.2083, 0.5066, 0.5915]], "relaxed_in": "r²SCAN", "starting_structure": "a calculated one from the Materials Project"}, "values": {"electron_mass_mₑ": 3.2, "electron_masses_by_direction_mₑ": {"along b": 2.4, "along c": 2.5, "along a": 8.0}, "electron_density_of_states_mass_mₑ": 5.3, "effective_density_of_conduction_states_at_300_K_per_cm3": 3e+20, "conduction_bottom_at": "near k = (0, 0.26, 0)", "distance_to_the_next_conduction_band_eV": 0.0, "hole_mass_mₑ": 13, "hole_masses_by_direction_mₑ": {"along b": 9.7, "along c": 10, "along a": 32}, "hole_density_of_states_mass_mₑ": 15, "effective_density_of_valence_states_at_300_K_per_cm3": 1.5e+21, "valence_top_at": "near k = (0.47, 0.31, 0.5)", "distance_to_the_next_valence_band_eV": 0.0}, "ground_state": {"method": "r²SCAN", "program": "dft", "energy_above_hull_meV_per_atom": 0, "magnetic_order": "none"}, "notes_on_the_results": {"notes": ["Two bands meet at the valence top, to within 5 meV.", "HSE06 puts the valence top at zone-boundary point k = (0, 0.5, 0), so the holes' masses may differ from these."], "on_the_method": {"known_error": "We have no test on bands as narrow as its electrons' and holes', whose masses depend strongly on the functional, and whose real carriers often hop as small polarons."}}, "run_times": {"this_property": ["r²SCAN single point with band energies, 6 runs (48 atoms, 12 k-points): from 17 s (bands at 22 k-points) to 4.1 min (bands at 320 k-points) on 16 vCPUs (Intel Xeon), summing to 14 min.", "r²SCAN single point with band energies (48 atoms, 12 k-points, bands at 1 k-point): 22 s on 4 vCPUs (Intel Xeon).", "BoltzTraP2, band interpolation and Boltzmann transport (48 atoms, 21 bands, 452 irreducible k-points): 10 s on 4 vCPUs (AMD EPYC).", "Together these used 3.8 vCPU-hours."]}}